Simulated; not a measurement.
{"formula": "Sc2PtCuGa4", "space_group": "Amm2", "property": "electric field gradients and quadrupole couplings", "method": {"name": "r²SCAN", "program": "dft", "known_error": "These runs use's own PAW data, which differ from the ground state's."}, "notes": ["The gradients are for atoms at rest. Vzz is the tensor's principal value of largest size. A coupling is the size of eQVzz/h, for the isotope's tabulated quadrupole moment Q (Stone, IAEA, INDC(NDS)-0833, 2021). A site's number counts its element's sites in the structure's order.", "Spin–orbit coupling is left out, which can move the gradients at and beside Pt. In our tests it moved some heavy elements' by next to nothing, and Bi's in Bi₂Se₃ by over half.", "We haven't compared a gradient at Pt with measurement, so the known error doesn't cover it."], "caution": "Some of these results are doubtful; see the notes after them.", "values": {"sites": {"Sc1": {"Vzz_1e21_V_per_m2": -2.52, "asymmetry": 0.86, "isotope": "45Sc", "quadrupole_coupling_size_MHz": 13.4, "highest_NQR_line_MHz": 2.65}, "Sc2": {"Vzz_1e21_V_per_m2": 0.84, "asymmetry": 0.68, "isotope": "45Sc", "quadrupole_coupling_size_MHz": 4.45, "highest_NQR_line_MHz": 0.907}, "Pt": {"Vzz_1e21_V_per_m2": 13.8, "asymmetry": 0.11, "Vzz_axis": "along a"}, "Cu": {"Vzz_1e21_V_per_m2": 2.0, "asymmetry": 0.15, "isotope": "63Cu", "quadrupole_coupling_size_MHz": 10.7, "highest_NQR_line_MHz": 5.35}, "Ga1": {"Vzz_1e21_V_per_m2": 5.07, "asymmetry": 0.42, "isotope": "69Ga", "quadrupole_coupling_size_MHz": 20.9, "highest_NQR_line_MHz": 10.8}, "Ga2": {"Vzz_1e21_V_per_m2": 2.91, "asymmetry": 0.5, "isotope": "69Ga", "quadrupole_coupling_size_MHz": 12.0, "highest_NQR_line_MHz": 6.25}}}, "structure": {"cell": {"a": 6.433, "b": 4.174, "c": 9.735}, "sites": [["Sc", "2a", 0, 0, 0], ["Sc", "2b", 0.5, 0, 0.1639], ["Pt", "2a", 0, 0, 0.2863], ["Cu", "2b", 0.5, 0, 0.8799], ["Ga", "4c", 0.2068, 0, 0.712], ["Ga", "4c", 0.3045, 0, 0.4547]], "relaxed_in": "r²SCAN", "starting_structure": "a calculated one from the Open Quantum Materials Database"}, "ground_state": {"method": "r²SCAN", "program": "dft", "energy_above_hull_meV_per_atom": 10, "magnetic_order": "none"}, "notes_on_the_results": {"notes": ["By Löwdin's projections in the DFT code, Pt's d orbitals hold 8.95 electrons, and dxy + dx²−y² − (dxz + dyz)/2 − dz² is +0.04, with z along the axis of Vzz. These counts move charge from anions to cations, so they compare only between sites with like neighbours, and to about 0.03 electron. A positive imbalance makes Vzz more positive, but uneven p orbitals, which aren't counted, often outweigh it.", "The gradient at Pt is what is left of large parts that cancel.", "At Sc1, Sc2, Cu, Ga1 and Ga2, a coarser mesh of k-points may change the gradient by up to a quarter, or by 0.04 × 10²¹ V/m² where it is small.", "Where the asymmetry is near 1, Vzz's sign and axis say little."]}, "run_times": {"this_property": ["r²SCAN single point with electric field gradients (8 atoms, 3,240 k-points): 4.1 min on 4 vCPUs (Intel Xeon).", "r²SCAN single point with electric field gradients on a coarser k-mesh as a check (8 atoms, 1,350 k-points): 81 s on 4 vCPUs (Intel Xeon).", "r²SCAN single point (8 atoms, 750 k-points): 58 s on 4 vCPUs (AMD EPYC).", "Together these used 26 vCPU-minutes."]}}